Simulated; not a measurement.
{"formula": "CaS2", "space_group": "I4/mcm", "property": "electric field gradients and quadrupole couplings", "method": {"name": "r²SCAN", "program": "dft", "known_error": "In our tests on 74 crystals, 83 quadrupole couplings of various elements lay typically 10% from the measured ones, and within 25% four times in five, though small ones can be far off."}, "notes": ["The gradients are for atoms at rest. Vzz is the tensor's principal value of largest size. A coupling is the size of eQVzz/h, for the isotope's tabulated quadrupole moment Q (Stone, IAEA, INDC(NDS)-0833, 2021).", "The remaining notes are on the crystal's structure and ground state.", "The gap in r²SCAN is typically 20 to 30% too narrow, by our tests."], "caution": "The crystal's structure or ground state is in some doubt; see the notes after the results.", "structure": {"cell": {"a": 5.913, "c": 7.194}, "sites": [["Ca", "4a", 0, 0, 0.25], ["S", "8h", 0.1258, 0.6258, 0]], "relaxed_in": "r²SCAN", "starting_structure": "a calculated one from the Alexandria database"}, "values": {"sites": {"Ca": {"Vzz_1e21_V_per_m2": 0.046, "asymmetry": 0.0, "isotope": "43Ca", "quadrupole_coupling_size_MHz": 0.045, "highest_NQR_line_MHz": 0.01}, "S": {"Vzz_1e21_V_per_m2": 26.1, "asymmetry": 0.02, "Vzz_axis": "at right angles to c (towards a neighbouring S)", "isotope": "33S", "quadrupole_coupling_size_MHz": 43.8, "highest_NQR_line_MHz": 21.9}}}, "ground_state": {"method": "r²SCAN", "program": "dft", "energy_above_hull_meV_per_atom": 66, "magnetic_order": "none"}, "notes_on_the_results": {"notes": ["Among the atoms of S, Vzz lies along 2 different directions.", "By Löwdin's projections, S's p orbital along the axis of Vzz holds 1.06 electrons, and the two across it 1.75 each on average. These counts move charge from anions to cations, so they compare only between sites with like neighbours, and to about 0.03 electron. In our tests such counts followed large changes of a gradient, but not always those of about 10%.", "The remaining notes are on the crystal's structure and ground state.", "Learned potentials relaxed some other structures of this formula and put them higher, and DFT didn't calculate them, so one may still be lower."]}, "run_times": {"this_property": ["r²SCAN single point with electric field gradients (6 atoms, 7×7×7 k-mesh): 3 s on 4 vCPUs (AMD EPYC).", "r²SCAN single point (6 atoms, 7×7×7 k-mesh): 5 s on 4 vCPUs (AMD EPYC).", "Together these used 32 vCPU-seconds."]}}